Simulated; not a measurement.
{"property": "binding energies and charge levels of a defect pair", "host": "monoclinic HfO₂", "formula": "HfO2", "space_group": "P2_1/c", "defect": "In on a site of Hf next to Si on a site of Hf", "symbol": "In_Hf–Si_Hf", "method": "The defects' values and the gaps are calculated by DFT, and not measured. The main ones are the hybrid HSE06's, with PBE0's and r²SCAN's beside them where those were obtained. The program is the DFT code, a plane-wave PAW code, at 420 eV, with one mean-value k-point in each supercell. In every functional the cell is held at r²SCAN's lattice, and the host's sites and the distances between them are r²SCAN's. At each charge r²SCAN relaxed many starts in the small cell (sites, bonds made or broken, spins and random moves), and the best of those in the main cell. HSE06 then relaxed the best few at the charges that might be stable, with further starts where a carrier might settle on one atom. PBE0, whose gap is wider, relaxed HSE06's lowest states again. Charged cells have Kumagai and Oba's correction (Phys. Rev. B 89, 195205), by our own code, with the static permittivity. Band edges are the perfect crystal's in the same functional, a hybrid's from a coarse mesh plus r²SCAN's change to a fine one, and they aren't shifted to the measured gap. As a check of the size, r²SCAN's lowest structures were relaxed again in the large cell. There is no spin–orbit coupling, dispersion term or vibrational energy. Each run's spin is collinear and fixed. Open shells with no net spin were tried only on dangling bonds in a covalent crystal, or where some moments had turned over by themselves. Holes on separate anions were mostly tried only with parallel spins, so their net spin is undecided.", "known_error": "Against 60 measured levels of pairs, most of them in Si and none a deep one in an oxide, this method's HSE06 missed by 0.09 eV on average and by at most 0.42, so close levels or spins may be in the wrong order, and 14 of the 60 came out metastable or at or beyond a band's edge. Against 18 measured binding energies HSE06 missed by 0.21 eV on average and by at most 0.74, nearly always binding too strongly. Other functionals' values weren't checked against measurements. Levels in wide-gap oxides and nitrides are probably less sure, since they move with the share of exact exchange. The large cell moved about 95% of r²SCAN's levels and bindings by 0.09 eV or less, though it tends to move a layered host's further. Searching 61 defects again, with three times the random moves, found a lower state in HSE06 for 5 of them, by 0.2 to 0.5 eV, and at 7 of 183 stable charges.", "definitions": "The two parts are nearest neighbours of their kinds of site, and an interstitial lies beside its partner or on an atom beside it. A binding energy is the separate parts' energy less the pair's, so it's positive where they attract. At a fixed charge the parts share it in the cheapest way that their counted states allow, which may leave a hole (h⁺) or an electron (e⁻) to the crystal. At a given Fermi level each has its own stable charge, and electrons come and go at that level. A neutral defect is the lowest of its neutral state and its charged ones with their carriers given to the crystal, at the band's edge or self-trapped. Each charge has the lowest sites, shape and spin that were found for it, so a level may join states on unlike sites. Levels are thermodynamic. Stable charges, structures and unlabelled values are HSE06's. A level at or just beyond an edge is of a localised state, and may lie inside the real gap, above all where HSE06's is too narrow. Another functional's values are for the same charges, from its own valence band, and may lie outside its own gap. They're left out where no such state was obtained in it, or its lowest isn't counted. A state isn't counted if a carrier has over 30% of its weight spread on the far half of the atoms, so shallow, hydrogen-like levels are missing, and such a donor or acceptor shows as charged across the gap. Nor is one in which the host breaks down at an extreme charge, by joining its anions with more holes than the parts bring or by further atoms leaving their sites, though most that have a milder charge's shape do count, as do most pairs with v_O at +2. Such states weren't searched in full. A state's energy is its cell's less the perfect cell's, with its electrons exchanged at the valence band's top and no reservoir for its atoms. Its nearest atoms are in Å from its middle. An atom's moment is the spin in its share of the cell, which can be a neighbour's dangling bond's. A small v is a vacancy.", "notes_with_values_in_HSE06_unless_they_name_another_method": ["Some of these results are doubtful; see the notes after them."], "band_gap_eV": {"HSE06": 5.69, "PBE0": 6.45, "r2SCAN": 4.59}, "binding_energies": {"at_fixed_charge": [{"reaction": "In_Hf(+1) + Si_Hf(+1) → In_Hf–Si_Hf(+2)", "doubt": "Undecided, since in HSE06 it would move by +0.7 eV with the rearranged states that aren't counted.", "binding_eV": {"HSE06": 0.49, "PBE0": 0.49}}, {"reaction": "In_Hf(0) + Si_Hf(+1) → In_Hf–Si_Hf(+1)", "doubt": "Undecided, since in HSE06 it would move by +0.9 eV with the rearranged states that aren't counted.", "binding_eV": {"HSE06": 0.63, "PBE0": 0.64}}, {"reaction": "In_Hf(-1) + Si_Hf(+1) → In_Hf–Si_Hf(0)", "binding_eV": {"HSE06": 0.77, "PBE0": 0.77, "r2SCAN": 0.71, "r2SCAN_in_the_large_cell": 0.7}}, {"reaction": "In_Hf(-1) + Si_Hf(0) → In_Hf–Si_Hf(-1)", "binding_eV": {"HSE06": 0.35, "PBE0": 0.35, "r2SCAN": 0.34, "r2SCAN_in_the_large_cell": 0.35}}, {"reaction": "In_Hf(-1) + Si_Hf(-1) → In_Hf–Si_Hf(-2)", "binding_eV": {"HSE06": 0.15, "PBE0": 0.15, "r2SCAN": 0.14, "r2SCAN_in_the_large_cell": 0.13}}, {"reaction": "In_Hf(-1) + Si_Hf(-2) → In_Hf–Si_Hf(-3)", "binding_eV": {"HSE06": -0.15, "PBE0": -0.15, "r2SCAN": -0.12, "r2SCAN_in_the_large_cell": -0.13}}], "by_fermi_level_in_HSE06": [{"fermi_level": "the host's own trapped hole's", "reaction": "In_Hf(+1) + Si_Hf(+1) → In_Hf–Si_Hf(+2)", "doubt": "Undecided, since in HSE06 it would move by +0.6 eV with the rearranged states that aren't counted.", "binding_eV": {"HSE06": 0.49}}, {"fermi_level": "mid-gap", "reaction": "In_Hf(-1) + Si_Hf(0) → In_Hf–Si_Hf(-1)", "binding_eV": {"HSE06": 0.35}}, {"fermi_level": "the conduction band's bottom", "reaction": "In_Hf(-1) + Si_Hf(-2) → In_Hf–Si_Hf(-3)", "binding_eV": {"HSE06": -0.15}}], "between_neutral_defects_in_HSE06": {"binding_eV": {"HSE06": 0.89}, "with_their_carriers_in_the_crystal": []}}, "stable_charges_in_HSE06": [2, 1, 0, -1, -2, -3], "charge_transition_levels": [{"transition": "(+2/+1)", "above_valence_band_eV": {"HSE06": 0.21, "PBE0": 0.58}, "below_conduction_band_in_HSE06_eV": 5.48}, {"transition": "(+1/0)", "above_valence_band_eV": {"HSE06": 0.43, "PBE0": 0.81}, "below_conduction_band_in_HSE06_eV": 5.25}, {"transition": "(0/-1)", "above_valence_band_eV": {"HSE06": 1.12, "PBE0": 1.5, "r2SCAN": 0.48, "r2SCAN_in_the_large_cell": 0.44}, "below_conduction_band_in_HSE06_eV": 4.57}, {"transition": "(-1/-2)", "above_valence_band_eV": {"HSE06": 4.9, "PBE0": 5.29, "r2SCAN": 4.09, "r2SCAN_in_the_large_cell": 4.14}, "below_conduction_band_in_HSE06_eV": 0.79}, {"transition": "(-2/-3)", "above_valence_band_eV": {"HSE06": 5.29, "PBE0": 5.69, "r2SCAN": 4.59, "r2SCAN_in_the_large_cell": 4.59}, "below_conduction_band_in_HSE06_eV": 0.4}], "parts_alone": {"In_Hf": {"stable_charges_in_HSE06": [1, 0, -1], "charge_transition_levels": [{"transition": "(+1/0)", "above_valence_band_eV": {"HSE06": 0.35, "PBE0": 0.73}, "below_conduction_band_in_HSE06_eV": 5.34}, {"transition": "(0/-1)", "above_valence_band_eV": {"HSE06": 0.57, "PBE0": 0.95, "r2SCAN": 0.09, "r2SCAN_in_the_large_cell": 0.07}, "below_conduction_band_in_HSE06_eV": 5.11}]}, "Si_Hf": {"stable_charges_in_HSE06": [1, 0, -1, -2], "charge_transition_levels": [{"transition": "(+1/0)", "above_valence_band_eV": {"HSE06": 0.7, "PBE0": 1.07, "r2SCAN": 0.11, "r2SCAN_in_the_large_cell": 0.09}, "below_conduction_band_in_HSE06_eV": 4.99}, {"transition": "(0/-1)", "above_valence_band_eV": {"HSE06": 4.7, "PBE0": 5.1, "r2SCAN": 3.89, "r2SCAN_in_the_large_cell": 3.93}, "below_conduction_band_in_HSE06_eV": 0.98}, {"transition": "(-1/-2)", "above_valence_band_eV": {"HSE06": 4.99, "PBE0": 5.39, "r2SCAN": 4.33, "r2SCAN_in_the_large_cell": 4.33}, "below_conduction_band_in_HSE06_eV": 0.69}]}}, "states": [{"method": "HSE06", "charge": 2, "stable_for_fermi_levels_eV": [0.0, 0.21], "net_spin_μB": 3, "structure": "One In lies on a 7-fold site of Hf, with 6 O at 2.09 to 2.28 Å. One Si lies 0.59 Å from a 7-fold site of Hf, with 5 O at 1.65 to 1.84 Å. Those two atoms are 4.22 Å apart. Its largest moments, in μB, are 0.78 on O, 0.73 on O, 0.64 on O and 0.46 on O.", "energy_eV": {"HSE06": 25217.18}, "of_which_Kumagai_Oba_correction_eV": -0.268, "nearest_atoms": ["In -1.42 1.53 0.30", "Si 1.42 -1.53 -0.30", "O -0.06 -2.23 -0.46", "O 1.01 -0.07 0.50", "O 2.53 -2.41 -1.29", "O 2.16 -2.30 1.10", "O 0.96 -0.42 -1.69", "O -1.94 0.07 -1.11", "O -0.45 2.29 2.01", "O 0.04 2.88 -0.58", "O -2.93 2.74 1.32", "O -2.42 0.01 1.52", "O -2.45 2.69 -1.37", "O 3.37 0.26 -1.24", "O 2.87 0.22 1.61"], "next_state_found": {"method": "HSE06", "higher_by_eV": {"HSE06": 0.2}, "net_spin_μB": 1, "structure": "One In lies on a 7-fold site of Hf, with 7 O at 2.09 to 2.37 Å. One Si lies 0.41 Å from a 7-fold site of Hf, with 6 O at 1.74 to 2.00 Å. Those two atoms are 3.17 Å apart. Its largest moments, in μB, are 0.88 on O, -0.84 on O, 0.74 on O and 0.11 on O. With opposed moments it may be a broken-symmetry stand-in, in which case the true spin state and the gaps to other spins may differ."}}, {"method": "HSE06", "charge": 1, "stable_for_fermi_levels_eV": [0.21, 0.43], "net_spin_μB": 2, "structure": "One In lies on a 7-fold site of Hf, with 6 O at 2.09 to 2.29 Å. One Si lies 0.47 Å from a 7-fold site of Hf, with 5 O at 1.66 to 1.84 Å. Those two atoms are 4.13 Å apart. Its largest moments, in μB, are 0.74 on O, 0.52 on O and 0.45 on O.", "energy_eV": {"HSE06": 25217.391}, "of_which_Kumagai_Oba_correction_eV": -0.222, "nearest_atoms": ["In -1.43 1.46 0.31", "Si 1.43 -1.46 -0.31", "O -0.06 -2.20 -0.39", "O 1.14 -0.03 0.60", "O 2.52 -2.48 -1.27", "O 0.95 -0.53 -1.80", "O 2.18 -2.34 1.11", "O -1.95 0.02 -1.10", "O -0.45 2.21 2.02", "O 0.03 2.81 -0.56", "O -2.94 2.67 1.33", "O -2.43 -0.06 1.54", "O -2.46 2.63 -1.36", "O 3.33 0.14 -1.19", "O 2.92 0.16 1.69"], "next_state_found": {"method": "HSE06", "higher_by_eV": {"HSE06": 0.1}, "net_spin_μB": 2, "structure": "One In lies on a 7-fold site of Hf, with 6 O at 2.09 to 2.31 Å. One Si lies 0.59 Å from a 7-fold site of Hf, with 5 O at 1.65 to 1.83 Å. Those two atoms are 4.22 Å apart. Its largest moments, in μB, are 0.79 on O, 0.68 on O and 0.40 on O."}}, {"method": "HSE06", "charge": 0, "stable_for_fermi_levels_eV": [0.43, 1.12], "net_spin_μB": 1, "structure": "One In lies on a 7-fold site of Hf, with 6 O at 2.09 to 2.32 Å. One Si lies 0.47 Å from a 7-fold site of Hf, with 5 O at 1.66 to 1.84 Å. Those two atoms are 4.13 Å apart. Its largest moments, in μB, are 0.51 on O and 0.45 on O.", "energy_eV": {"HSE06": 25217.823}, "of_which_Kumagai_Oba_correction_eV": 0, "nearest_atoms": ["In -1.39 1.49 0.31", "Si 1.39 -1.49 -0.31", "O -0.09 -2.23 -0.39", "O 1.10 -0.06 0.60", "O 2.48 -2.52 -1.27", "O 0.91 -0.57 -1.81", "O 2.15 -2.37 1.11", "O -0.15 2.98 -0.45", "O -1.97 0.01 -1.09", "O -0.54 2.10 2.16", "O -2.97 2.64 1.33", "O -2.45 -0.09 1.53", "O -2.54 2.59 -1.38", "O 3.29 0.10 -1.19", "O 2.88 0.12 1.69"], "next_state_found": {"method": "HSE06", "higher_by_eV": {"HSE06": 0.06}, "net_spin_μB": 1, "structure": "One In lies on a 7-fold site of Hf, with 6 O at 2.08 to 2.34 Å. One Si lies 0.37 Å from a 7-fold site of Hf, with 6 O at 1.75 to 2.01 Å. Those two atoms are 4.12 Å apart. Its largest moments, in μB, are 0.58 on O and 0.38 on O."}}, {"method": "HSE06", "charge": -1, "stable_for_fermi_levels_eV": [1.12, 4.9], "net_spin_μB": 0, "structure": "One In lies on a 7-fold site of Hf, with 7 O at 2.08 to 2.39 Å. One Si lies 0.54 Å from a 7-fold site of Hf, with 4 O at 1.63 to 1.70 Å. Those two atoms are 2.96 Å apart.", "energy_eV": {"HSE06": 25218.943}, "of_which_Kumagai_Oba_correction_eV": 0.384, "nearest_atoms": ["In -0.95 0.15 -1.13", "Si 0.95 -0.15 1.13", "O -0.31 0.85 0.87", "O 0.34 -1.52 1.86", "O 0.96 -0.78 -0.45", "O 1.98 0.78 2.11", "O 0.21 1.71 -1.89", "O -1.67 -1.29 -2.54", "O -2.60 1.34 -0.12", "O -2.08 -1.38 0.10", "O -2.18 1.29 -2.83", "O 2.70 1.44 -0.29", "O 2.76 -1.52 2.88", "O 3.31 -1.49 -0.04"], "next_state_found": {"method": "HSE06", "higher_by_eV": {"HSE06": 0.05}, "net_spin_μB": 0, "structure": "One In lies on a 7-fold site of Hf, with 7 O at 2.10 to 2.55 Å. One Si lies on a 7-fold site of Hf, with 6 O at 1.74 to 2.08 Å. Those two atoms are 3.66 Å apart."}}, {"method": "HSE06", "charge": -2, "stable_for_fermi_levels_eV": [4.9, 5.29], "net_spin_μB": 1, "structure": "One In lies on a 7-fold site of Hf, with 7 O at 2.09 to 2.32 Å. One Si lies 0.62 Å from a 7-fold site of Hf, with 3 O at 1.65 to 1.68 Å. Those two atoms are 2.90 Å apart. Its largest moments, in μB, are 0.60 on Si.", "energy_eV": {"HSE06": 25223.844}, "of_which_Kumagai_Oba_correction_eV": 0.928, "nearest_atoms": ["In -0.96 0.29 -1.04", "Si 0.96 -0.29 1.04", "O -0.22 0.86 1.01", "O 0.34 -1.57 1.91", "O 0.81 -0.84 -0.53", "O 0.25 1.85 -1.72", "O -1.62 -1.18 -2.43", "O -2.53 1.45 0.03", "O -2.12 1.40 -2.69", "O -2.06 -1.30 0.23", "O 2.25 1.44 2.73", "O 3.29 -1.37 0.06", "O 2.73 1.53 -0.07", "O 2.77 -1.29 2.97"], "next_state_found": {"method": "HSE06", "higher_by_eV": {"HSE06": 0.11}, "net_spin_μB": 1, "structure": "One In lies on a 7-fold site of Hf, with 7 O at 2.08 to 2.41 Å. One Si lies 0.64 Å from a 7-fold site of Hf, with 3 O at 1.65 to 1.70 Å. Those two atoms are 3.69 Å apart. Its largest moments, in μB, are 0.60 on Si."}}, {"method": "HSE06", "charge": -3, "stable_for_fermi_levels_eV": [5.29, 5.69], "net_spin_μB": 0, "structure": "One In lies on a 7-fold site of Hf, with 7 O at 2.11 to 2.33 Å. One Si lies 0.50 Å from a 7-fold site of Hf, with 3 O at 1.75 to 1.78 Å. Those two atoms are 2.96 Å apart.", "energy_eV": {"HSE06": 25229.135}, "of_which_Kumagai_Oba_correction_eV": 1.705, "nearest_atoms": ["In -1.00 0.26 -1.06", "Si 1.00 -0.26 1.06", "O -0.39 0.79 0.96", "O 0.24 -1.63 1.89", "O 0.72 -0.90 -0.58", "O 0.20 1.85 -1.76", "O -1.69 -1.18 -2.47", "O -2.64 1.45 -0.03", "O -2.17 -1.33 0.19", "O -2.18 1.40 -2.73", "O 2.25 1.51 2.77", "O 2.74 1.59 -0.15", "O 3.31 -1.43 -0.04", "O 2.75 -1.34 3.00"], "next_state_found": {"method": "HSE06", "higher_by_eV": {"HSE06": 0.03}, "net_spin_μB": 0, "structure": "One In lies on a 7-fold site of Hf, with 7 O at 2.08 to 2.46 Å. One Si lies 0.52 Å from a 7-fold site of Hf, with 3 O at 1.74 to 1.84 Å. Those two atoms are 3.65 Å apart."}}, {"method": "HSE06", "charge": -4, "stable_for_fermi_levels_eV": null, "net_spin_μB": 1, "structure": "One Si lies between the sites, with 3 O at 1.60 to 1.66 Å and 1 In at 2.39 Å. One In lies on a 7-fold site of Hf, with 5 O at 2.14 to 2.65 Å and 1 Si at 2.39 Å. A 7-fold site of Hf is empty, 1.33 Å from the Si and 3.55 Å from the In. Those two atoms are 2.39 Å apart. Its largest moments, in μB, are 0.24 on Hf.", "energy_eV": {"HSE06": 25235.663}, "of_which_Kumagai_Oba_correction_eV": 2.514}, {"method": "HSE06", "charge": -5, "stable_for_fermi_levels_eV": null, "net_spin_μB": 0, "structure": "One Si lies 0.53 Å from a 7-fold site of Hf, with 3 O at 1.74 to 1.75 Å. One In lies on a 7-fold site of Hf, with 7 O at 2.27 to 2.73 Å. Those two atoms are 2.98 Å apart.", "energy_eV": {"HSE06": 25241.509}, "of_which_Kumagai_Oba_correction_eV": 3.659}], "search": {"charges_tried": [-5, -4, -3, -2, -1, 0, 1, 2], "r2SCAN_relaxations_in_the_small_cell": 473, "r2SCAN_relaxations_in_the_main_cell": 72, "HSE06_relaxations": 52}, "host_crystal": {"lattice": "relaxed in r²SCAN", "primitive_cell_Å": ["5.1140 0.0000 -0.0063", "0.0000 5.1815 0.0000", "-0.8642 0.0000 5.2243"], "atoms_Å": ["Hf 0.8923 0.2168 1.5230", "Hf 3.3574 4.9648 3.6950", "Hf 3.7896 2.8075 1.0828", "Hf 0.4602 2.3740 4.1351", "O -0.1845 3.8465 2.7241", "O 4.4343 1.3350 2.4938", "O 4.0022 1.2557 5.1060", "O 0.2476 3.9258 0.1120", "O 1.6318 0.8613 3.4243", "O 2.6180 4.3202 1.7937", "O 2.1859 3.4521 4.4058", "O 2.0639 1.7294 0.8121"], "static_permittivity_in_r2SCAN_xx_yy_zz": [19.8, 18.3, 15.0], "supercells": {"small": {"atoms": 96, "nearest_image_Å": 10.6}, "main": {"atoms": 144, "nearest_image_Å": 12.4, "matrix": [[-1, 2, -1], [1, 2, 1], [2, -1, -1]], "k_point": [0.23, -0.23, -0.208]}, "large": {"atoms": 288, "nearest_image_Å": 15.9}}}, "notes_on_the_results": {"notes_with_values_in_HSE06_unless_they_name_another_method": ["In_Hf–Si_Hf(-2) has more electrons than such parts usually hold, near the conduction band, so some may be the host's own.", "In_Hf–Si_Hf(-3) has more electrons than such parts usually hold, near the conduction band, so some may be the host's own.", "In_Hf–Si_Hf(+1) has a state in which atoms of the host have joined or left their sites to take the further holes, which isn't counted. It would lie under the less positive charges for a Fermi level below 1.40 eV. The state that is given lies 1.24 eV above it.", "In_Hf–Si_Hf(+2) has a state in which atoms of the host have joined or left their sites to take the further holes, which isn't counted. It would lie under the less positive charges for a Fermi level below 0.98 eV. The state that is given lies 1.31 eV above it.", "In_Hf(+1) has a state in which atoms of the host have joined or left their sites to take the further holes, which isn't counted. It would lie under the less positive charges for a Fermi level below 0.79 eV. The state that is given lies 0.66 eV above it.", "In_Hf(+2) has a state in which atoms of the host have joined or left their sites to take the further holes, which isn't counted. It would lie under the less positive charges for a Fermi level below 0.59 eV.", "Si_Hf(-2) has more electrons than such parts usually hold, near the conduction band, so some may be the host's own.", "In HSE06 the host traps a hole by itself, 0.10 eV from the band's edge, so a further one that a defect holds no more than 0.05 eV deeper isn't counted."]}, "run_times": ["search of many r²SCAN relaxations, four at a time, in the small cell, 10 runs (96 atoms): 1,917 to 4,539 s each on 16 vCPUs (AMD EPYC).", "r²SCAN relaxation, in the main cell, 74 runs: 79 to 895 s each on 8 vCPUs (AMD EPYC, Intel Xeon).", "HSE06 band edges, in the primitive cell (12 atoms): 17 s on 32 vCPUs (AMD EPYC).", "r²SCAN band edges, in the primitive cell, 2 runs (12 atoms): 8 to 42 s each on 32 vCPUs (AMD EPYC).", "HSE06 relaxation, in the main cell, 53 runs: 7 to 39 s each on one H100.", "r²SCAN relaxation, in the large cell: 94 s on 32 vCPUs (AMD EPYC).", "r²SCAN relaxation, in the large cell, 6 runs: 7 to 16 s each on one H100.", "PBE0 relaxation, in the main cell, 7 runs: 6 to 12 s each on one H100.", "PBE0 band edges, in the primitive cell (12 atoms): 15 s on 32 vCPUs (AMD EPYC)."]}